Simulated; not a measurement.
{"formula": "InGaBi2", "space_group": "I-42d", "property": "surface energy and work function", "of": {"face": "(0 0 1)", "termination": "half a plane of Bi, with InGa at 1.62 Å beneath it as cut"}, "method": {"name": "r²SCAN+rVV10 on a slab", "program": "dft", "known_error": "In our r²SCAN tests, work functions were 0.2 eV too low on average and up to 0.7 (37 faces of 16 crystals), and five elements' mean surface energies within 21% of measurement; compounds' are untested."}, "notes": ["The surface stress is rough: in our test on one face of a metal, it went from 0.8 to 1.9 N/m with the mesh and the thickness.", "The cut leaves half of one plane on each side, and a face that ends in a whole plane can have very different values.", "The cut breaks 4.7 Ga–Bi (2.74 Å) and 4.7 In–Bi (2.90 Å) bonds per nm², for the two new faces together.", "The slab is bare and stoichiometric. A learned potential (PET-OMat) chose its cut and starting positions, from which r²SCAN+rVV10 relaxed it. A reconstruction may have been missed, and no other thickness was tried.", "The values leave out spin–orbit coupling."], "caution": "Some of these results are doubtful; see the notes after them.", "values": {"surface_energy_J_per_m2": 0.58, "work_function_eV": null, "tensile_surface_stress_averaged_over_directions_N_per_m": 0.5, "outer_atoms_move_out_from_slab_middle_A": {"Bi": 0.09}}, "structure": {"cell": {"a": 6.527, "c": 12.965}, "sites": [["In", "4a", 0, 0, 0], ["Ga", "4b", 0, 0, 0.5], ["Bi", "8d", 0.2719, 0.25, 0.125]], "relaxed_in": "r²SCAN+rVV10", "starting_structure": "a calculated one from the Alexandria database", "slab": {"atoms": 32, "thickness_A": 13.0, "surface_cell": {"a": 6.53, "b": 13.05, "gamma": 90.0}}}, "ground_state": {"method": "r²SCAN+rVV10", "program": "dft", "energy_above_hull_meV_per_atom": 6, "magnetic_order": "none"}, "notes_on_the_results": {"notes": ["The crystal has next to no gap, but the slab has one of 0.55 eV, and its Fermi level is taken at the middle of that. So its levels are unreliable, and aren't given as values.", "Relaxing forms new In–Ga bonds of 3.04 Å.", "It moves Ga atoms by up to 2.8 Å, so the values are of a face that has rearranged, and may no longer end as it was cut.", "The remaining notes are on the crystal's structure and ground state.", "The ground state's bands, in r²SCAN+rVV10, touch or overlap only slightly, and that functional can close a real gap.", "Spin–orbit coupling takes the ground state's density of states at the Fermi level from 0.03 to 0.09 per eV per atom."]}, "run_times": {"this_property": ["The learned potential PET-OMat, first guess at the structure, which DFT may not use (8 atoms): 8 s on 4 vCPUs (Intel Xeon).", "The learned potential PET-OMat, screening and relaxations of candidate slabs, 4 runs (at most 112 atoms): from 41 s (1 face) to 6.2 min (13 faces) on 16 vCPUs, summing to 8.6 min.", "r²SCAN+rVV10 relaxation in a fixed cell, 3 runs (cell with vacuum): from 56 s (24 atoms, 25 k-points, 5 steps) to 8.3 min (48 atoms, 18 k-points, 8 steps) on 16 vCPUs, summing to 11 min.", "r²SCAN+rVV10 single point, 3 runs: from 55 s (24 atoms, 49 k-points, cell with vacuum) to 1.9 min (32 atoms, 45 k-points, cell with vacuum) on 16 vCPUs (AMD EPYC), summing to 4.4 min.", "r²SCAN+rVV10 single point, 2 runs: 1.7 min (8 atoms, 735 k-points) and 3.3 min (16 atoms, 432 k-points) on 4 vCPUs.", "r²SCAN+rVV10 single point (48 atoms, 36 k-points, cell with vacuum): 7 s on one H100 GPU.", "r²SCAN+rVV10 single point with band energies, 2 runs (cell with vacuum): 2.5 min (32 atoms, 45 k-points, bands at 17 k-points) and 3.0 min (48 atoms, 36 k-points, bands at 14 k-points) on 16 vCPUs (AMD EPYC).", "Together these used 8.1 vCPU-hours and 7 s of an H100.", "These runs were for 3 cuts of its faces together."]}}